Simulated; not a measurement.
{"formula": "Eu2Cl5", "space_group": "C2/c", "property": "band gap", "method": {"name": "HSE06, without phonons or spin–orbit coupling", "program": "our DFT code", "known_error": "In our tests on three rock-salt chalcogenides of divalent europium, HSE06's gap was 1 to 1.5 eV narrower than the measured one, and we have no test on its other compounds."}, "notes": ["With divalent europium this gap depends on the code: VASP's is usually about 0.3 eV narrower than our DFT code's.", "HSE06 with spin–orbit coupling isn't set up here for magnets.", "Coordinates of k are in the reciprocal axes of the conventional cell.", "The remaining notes are on the crystal's structure and ground state.", "r²SCAN can make the volume of a compound of divalent Eu 5% too small."], "caution": "The crystal's structure or ground state is in some doubt; see the notes after the results.", "structure": {"cell": {"a": 15.248, "b": 6.39, "c": 7.245, "beta": 98.02}, "sites": [["Eu", "8f", 0.1135, 0.2242, 0.0855], ["Cl", "4e", 0, 0.9251, 0.25], ["Cl", "8f", 0.0861, 0.3761, 0.4319], ["Cl", "8f", 0.2183, 0.0795, 0.8196]], "relaxed_in": "r²SCAN+rVV10", "starting_structure": "a guess, made by putting other elements into another crystal's structure, and relaxing or resizing it with learned potentials"}, "values": {"band_gap_eV": 0.16, "gap_type": "direct", "valence_top_at": "Γ", "conduction_bottom_at": "Γ", "least_direct_gap_eV": 0.16, "band_gap_with_spin_orbit_eV": null}, "ground_state": {"method": "r²SCAN+rVV10", "program": "our DFT code", "energy_above_hull_meV_per_atom": 0, "band_gap_eV": 0.0, "magnetic_order": "ferromagnetic", "kind_of_order_is_decided_in_this_method": false}, "notes_on_the_results": {"notes": ["Both edges belong to the majority spin.", "The valence bands are as high at a point near k = (0, 0.28, 0), to within 0.01 eV.", "The remaining notes are on the crystal's structure and ground state.", "The magnetic order is undecided, since the lowest states are too close to rank with confidence.", "r²SCAN puts europium's filled 4f states too high, which often closes a gap, and then makes its magnetic order unreliable. In that functional the crystal's electrons nearly fill whole bands, so the real one may well be a semiconductor.", "r²SCAN+rVV10 can choose the wrong magnetic order in a metal."]}, "run_times": {"this_property": ["Our DFT code, HSE06 single point with band energies, 2 runs (14 atoms, 48 k-points, spin-polarised): 28 min (bands at 9 k-points) and 31 min (bands at 14 k-points) on 16 vCPUs (AMD EPYC).", "Our DFT code, HSE06 single point with band energies (14 atoms, 48 k-points, bands at 9 k-points, spin-polarised): 11 min on 32 vCPUs (Intel Xeon).", "Our DFT code, PBEsol+U single point (14 atoms, 9 k-points, spin-polarised): 30 s on 4 vCPUs (AMD EPYC).", "Our DFT code, PBEsol+U search for the lowest filling of the orbitals (14 atoms, 9 k-points, spin-polarised, light settings): 3.2 min on 4 vCPUs (Intel Xeon).", "Our DFT code, PBEsol+U single point (14 atoms, 9 k-points, spin-polarised): 8 s on 4 vCPUs (Intel Xeon).", "Together these used 22 vCPU-hours."]}}